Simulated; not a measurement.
{"formula": "AgHgPS4", "space_group": "Pc", "property": "surface energy and band edges", "of": {"face": "(0 1 0)", "termination": "S, with HgS at 0.23 Å beneath it as cut"}, "method": {"name": "r²SCAN on a slab, with HSE06 for the band edges that are marked so", "program": "dft", "known_error": "In our tests on ten faces, ionisation energies were on average 0.4 eV off in HSE06 and 0.8 in r²SCAN, and up to 1.1 and 1.7 too low (MgO), and seven faces' affinities 0.3 and 0.4 eV off on average, and up to 0.9 and 1.2; the surface energy is untested."}, "notes": ["The cut breaks 4.1 Hg–S (2.64 Å) bonds per nm², for the two new faces together.", "The slab is bare and stoichiometric. A learned potential (PET-OMat) chose its cut and starting positions, from which r²SCAN relaxed it, with its middle held. A reconstruction may have been missed.", "The values leave out spin–orbit coupling.", "The remaining notes are on the crystal's structure and ground state.", "r²SCAN puts Cu's and Ag's filled d levels too high, so such a compound's gap is typically 0.6 to 1.1 eV too narrow, and can close."], "values": {"surface_energy_J_per_m2": 0.16, "ionisation_energy_eV": 6.09, "electron_affinity_eV": 4.24, "ionisation_energy_hse06_eV": 6.52, "electron_affinity_hse06_eV": 3.99, "gap_at_face_eV": 1.85, "tensile_surface_stress_averaged_over_directions_N_per_m": 0.2, "outer_atoms_move_out_from_slab_middle_A": {"S": -0.02}}, "structure": {"cell": {"a": 6.32, "b": 6.486, "c": 9.835, "beta": 129.13}, "sites": [["Ag", "2a", 0, 0.1379, 0], ["Hg", "2a", 0.2457, 0.3156, 0.745], ["P", "2a", 0.49, 0.1839, 0.4963], ["S", "2a", 0.1302, 0.3091, 0.2832], ["S", "2a", 0.4294, 0.1193, 0.0261], ["S", "2a", 0.6225, 0.3478, 0.7172], ["S", "2a", 0.7762, 0.2148, 0.4602]], "relaxed_in": "r²SCAN", "starting_structure": "a calculated one from the Open Quantum Materials Database", "slab": {"atoms": 42, "thickness_A": 19.5, "surface_cell": {"a": 6.32, "b": 7.63, "gamma": 90.8}}}, "ground_state": {"method": "r²SCAN", "program": "dft", "energy_above_hull_meV_per_atom": 0, "magnetic_order": "none"}, "run_times": {"this_property": ["The learned potential PET-OMat, first guess at the structure, which DFT may not use (14 atoms): 12 s on 4 vCPUs (AMD EPYC).", "The learned potential PET-OMat, screening and relaxations of candidate slabs, 3 runs (at most 128 atoms): from 1.7 min (1 face) to 10 min (13 faces) on 16 vCPUs, summing to 15 min.", "r²SCAN relaxation in a fixed cell, 8 runs (cell with vacuum): from 24 s (28 atoms, 9 k-points, 6 steps) to 2.2 min (84 atoms, 6 k-points, 9 steps) on 16 vCPUs, summing to 7.7 min.", "r²SCAN single point, 6 runs: from 12 s (28 atoms, 4 k-points, cell with vacuum) to 31 s (28 atoms, 12 k-points, cell with vacuum) on 4 vCPUs (AMD EPYC), summing to 1.9 min.", "r²SCAN single point, 16 runs: from 13 s (28 atoms, 36 k-points) to 5.0 min (84 atoms, 40 k-points, cell with vacuum) on 16 vCPUs, summing to 15 min.", "r²SCAN single point with band energies, 4 runs (cell with vacuum): from 40 s (42 atoms, 12 k-points, bands at 20 k-points) to 3.5 min (84 atoms, 12 k-points, bands at 17 k-points) on 16 vCPUs, summing to 7.2 min.", "r²SCAN single point with band energies, 2 runs (14 atoms, bands at 1 k-point): 9 s (24 k-points) and 10 s (36 k-points) on 4 vCPUs (AMD EPYC).", "HSE06 single point with band energies (14 atoms, 36 k-points, bands at 3 k-points): 24 s on 16 vCPUs (AMD EPYC).", "HSE06 single point, 4 runs (cell with vacuum): from 30 s (28 atoms, 4 k-points) to 4.3 min (56 atoms, 6 k-points) on 16 vCPUs, summing to 7.3 min.", "Together these used 14 vCPU-hours.", "These runs were for 4 cuts of its faces together."]}}